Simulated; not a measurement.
{"property": "formation energy and charge levels of a defect in a 2D semiconductor or insulator", "host": "monolayer SnSe₂ (1T)", "formula": "SnSe2", "defect": "Al on a site of Sn", "symbol": "Al_Sn", "series": ["Atoms on a site of Sn, in monolayer SnSe₂, with what is put in changing", "Monolayers with Al on the site of a cation, with the host changing"], "method": "Plane-wave PAW DFT in our DFT code, on a free-standing monolayer that repeats only in its plane, with no symmetry and no vibrations. r²SCAN+rVV10 made 76 rough relaxations in a cell of 36 sites at one k-point, from different sites, remade bonds, random moves and net spins, and from the lowest neutral shapes among 120 relaxations in the learned potential PET-MAD and in another. r²SCAN+rVV10 relaxed the lowest few at each charge in the main cell of 108 sites at Γ, and HSE06, which has no dispersion here, relaxed the lowest few of those, and each charge's shape at the next. r²SCAN+rVV10 also tried HSE06's lowest. rev-vdW-DF2 relaxed only r²SCAN+rVV10's lowest, or failing that HSE06's. Each of these three functionals has its own lattice, which is held. Forces were brought under 0.025 eV/Å. The charges from −2 to +2 were tried. The screened hybrid is a single point on HSE06's structure. It is r²SCAN with a share of exact exchange that follows the sheet's calculated screening, from 10% at short range to 100% at long range. Spin–orbit coupling is only in the values that name it, which are single points with any moment along the normal. Each listed charge's lowest state in the main cell was tested by our DFT code's search for lower electronic states. A charged cell is corrected to a lone defect by our own form of the dielectric-slab correction (after Komsa and others, Phys. Rev. X 4, 031044), with r²SCAN+rVV10's static polarisabilities and the far atoms' potentials.", "lab_check_and_known_error": "This kind missed its lab check for levels, sites and ionisation energies, and passed it for the type of doping. The levels were measured by tunnelling in Mo and W dichalcogenides on substrates, while these sheets are free, and are themselves uncertain by 0.1 to 0.35 eV. With spin–orbit shifts added, HSE06's one-electron levels missed 21 measured depths by 0.30 eV on average (14% of the gap, against a mark of 10%), mostly by being shallower, and ordered 87% of clearly different pairs rightly. Its charge transition levels missed 12 by 0.29 eV (15%), the screened hybrid's by 0.27 (14%), and both ordered only 55% rightly. HSE06 had the measured type of doping in 24 of 26 cases, and the site, shape or spin in 10 of 14, some of them measured on thicker crystals, and two hosts' ionisation energies missed by 3% on average. Before doubtful measurements were set aside those were 25 of 29, 10 of 15 and, for three hosts, 6%. No formation energy was checked against a measurement. In r²SCAN+rVV10, and mostly in Mo and W dichalcogenides, a cell about twice as large moved formation energies and levels by 0.02 eV on average (under 1% of the mean energy or gap), though a shallow carrier's can move by 0.2. In that functional VASP repeated 49 formation energies to 0.02 eV on average (0.7% of their mean size), and 99 levels to under 0.01 eV (0.3% of the gap). In 59 cases from across this kind, a search with three times the starts found an HSE06 state that was over 0.1 eV lower (4% of a typical gap) at 10 of 195 charges, by up to 0.85 eV, though at none in a Mo or W dichalcogenide.", "definitions": "A defect counts as named while its guests stay near their sites and no other atom leaves its own by most of a bond. Other defects of the same atoms, such as swaps, weren't searched in full. Charge transition levels are thermodynamic, between the lowest shapes and spins found at each charge, and include the weakly screened energy of charging a sheet in vacuum. Of the band gaps, only the screened hybrid's and G₀W₀'s have that energy too, so a level just beyond another method's edge (a negative depth) can be inside a free sheet's gap. The screened hybrid's depths can be a few tenths of an eV too large, as its gap is mostly wider than G₀W₀'s and lacks spin–orbit coupling. A substrate or a dielectric would narrow the gap, and make donors and acceptors shallower. A carrier spreads over the cell if its mean weight on the outer half of the atoms is over 60% of that on all. A charge that is only such a carrier isn't counted, and a method that doesn't hold a charge has no value for its levels. A defect that is positive at mid-gap acts as a donor, and one that is negative as an acceptor, while a neutral one may still be a deep trap. There two charges are given where a level lies within 0.1 eV, and a neutral defect's spread carrier counts as given up. The screening length is 2π times the in-plane polarisability. One-electron levels are Kohn–Sham eigenvalues above that method's valence band, aligned by the far atoms with no charge correction. They're among the ten bands on either side of the last filled one, less those that spread over the cell. Without spin or spin–orbit coupling each holds two electrons. HSE06's solid reservoirs have r²SCAN+rVV10's cells, which are scaled to its own minimum unless they hold layers, chains or molecules. In a limit that is rich in one of the host's elements, the monolayer sets the other's, and no further compound is considered. A method in which the monolayer is unstable against its elements has no such limits. Heights count from the bent sheet, and nearest atoms are in Å from the defect's middle, with z along the normal. Moments are Hirshfeld's. A small v is a vacancy.", "notes": ["Al_Sn(0) has its Al 0.03 Å from the site in r²SCAN+rVV10, from which rev-vdW-DF2 starts, against HSE06's 0.13.", "At the charge -2, r²SCAN+rVV10 didn't hold a further electron at the defect.", "In the screened hybrid the charge +2 is stable over less than 0.15 eV, which is within the method's error."], "host_values": {"lattice_constants_Å": {"HSE06": [3.823], "r²SCAN+rVV10": [3.815], "rev-vdW-DF2": [3.848]}, "bonds_in_HSE06_Å": {"Sn–Se": [2.7]}, "band_gap_eV": {"HSE06": 1.52, "screened hybrid": 2.36, "r²SCAN+rVV10": 1.1, "rev-vdW-DF2": 0.71, "r²SCAN+rVV10 with spin–orbit coupling": 1.08, "G₀W₀ from r²SCAN, on HSE06's structure": 2.19}, "valence_band_from_the_vacuum_eV": {"HSE06": -6.58, "screened hybrid": -7.05, "r²SCAN+rVV10": -6.34, "rev-vdW-DF2": -6.17, "r²SCAN+rVV10 with spin–orbit coupling": -6.29}, "static_screening_length_in_r²SCAN+rVV10_Å": 57.8, "carriers_trapped_by_the_perfect_sheet": {"about": "In the same cells and methods, the sheet with no defect was searched for a pair of holes or of electrons that traps itself, from joined atoms and broken bonds, and in HSE06 for a single carrier, from a few distortions. A positive depth means that they are lower trapped than in the band, and a negative one that the state is metastable. No barrier to trapping was calculated, and none of this was checked against a measurement.", "states": [{"carriers": "two holes", "structure_in_HSE06": "Of the host's atoms, these have drawn together: Se–Se from 3.82 to 2.39 Å. Of the host's atoms, these have drawn apart: Se–Sn from 2.70 to 3.85 Å (×2). The sheet bends by 0.2 Å across the cell.", "transition": "(+2/0)", "above_the_valence_band_eV": {"HSE06": -0.08, "screened hybrid": 0.24, "r²SCAN+rVV10": -0.44}}]}, "formation_energy_eV_per_formula_unit": {"HSE06": -1.22, "r²SCAN+rVV10": -1.11, "rev-vdW-DF2": -0.81}}, "formation_energy_when_neutral_eV": {"caution": "Some of these results are doubtful; see the notes after them.", "from fcc Al and α-Sn": {"HSE06": -0.12, "r²SCAN+rVV10": -0.18, "rev-vdW-DF2": -0.36}, "on the two limits": "They are lower bounds, since a guest's own compounds with the host's elements may form first, which can raise them by several eV.", "Sn-rich, with Al from fcc Al": {"HSE06": -0.12, "r²SCAN+rVV10": -0.18, "rev-vdW-DF2": -0.36}, "Se-rich, with Al from fcc Al": {"HSE06": -1.34, "r²SCAN+rVV10": -1.3, "rev-vdW-DF2": -1.17}, "notes_on_the_results": {"caution": ["In r²SCAN+rVV10 and rev-vdW-DF2 a carrier spreads over the cell, unlike in HSE06."]}}, "charge_with_the_Fermi_level_at_mid_gap": {"HSE06": "+1 or -1", "screened hybrid": "-1", "r²SCAN+rVV10": "-1", "rev-vdW-DF2": "+1 or -1"}, "charges_stable_within_the_gap": {"HSE06": [1, -1], "screened hybrid": [2, 1, -1]}, "charge_transition_levels": [{"transition": "(+2/+1)", "from_the_vacuum_eV": {"HSE06": -6.68, "screened hybrid": -6.73, "r²SCAN+rVV10": -6.68, "rev-vdW-DF2": -6.54, "r²SCAN+rVV10 with spin–orbit coupling": -6.68}, "above_the_valence_band_eV": {"HSE06": -0.11, "screened hybrid": 0.31, "r²SCAN+rVV10": -0.34, "rev-vdW-DF2": -0.37, "r²SCAN+rVV10 with spin–orbit coupling": -0.38}, "below_the_conduction_band_eV": {"HSE06": 1.63, "screened hybrid": 2.05, "r²SCAN+rVV10": 1.45, "rev-vdW-DF2": 1.08, "r²SCAN+rVV10 with spin–orbit coupling": 1.46}, "notes_on_the_results": {"caution": ["In HSE06 and the screened hybrid the perfect sheet's own level for trapped holes is deeper than this one or within 0.2 eV of it, so in this step the defect holds them little better, if at all."]}}, {"transition": "(+1/0)", "caution": "Some of these results are doubtful; see the notes after them.", "from_the_vacuum_eV": {"HSE06": -5.56, "screened hybrid": -5.75, "r²SCAN+rVV10": -5.95, "rev-vdW-DF2": -5.89, "r²SCAN+rVV10 with spin–orbit coupling": -5.96}, "above_the_valence_band_eV": {"HSE06": 1.01, "screened hybrid": 1.3, "r²SCAN+rVV10": 0.38, "rev-vdW-DF2": 0.29, "r²SCAN+rVV10 with spin–orbit coupling": 0.33}, "below_the_conduction_band_eV": {"HSE06": 0.51, "screened hybrid": 1.07, "r²SCAN+rVV10": 0.72, "rev-vdW-DF2": 0.43, "r²SCAN+rVV10 with spin–orbit coupling": 0.75}, "notes_on_the_results": {"caution": ["In r²SCAN+rVV10, rev-vdW-DF2 and r²SCAN+rVV10 with spin–orbit coupling a carrier spreads over the cell, unlike in HSE06. In HSE06 the charge 0 is never the lowest (negative U)."]}}, {"transition": "(0/-1)", "caution": "Some of these results are doubtful; see the notes after them.", "from_the_vacuum_eV": {"HSE06": -6.19, "screened hybrid": -6.26, "r²SCAN+rVV10": -6.0, "rev-vdW-DF2": -5.85, "r²SCAN+rVV10 with spin–orbit coupling": -5.98}, "above_the_valence_band_eV": {"HSE06": 0.39, "screened hybrid": 0.79, "r²SCAN+rVV10": 0.33, "rev-vdW-DF2": 0.32, "r²SCAN+rVV10 with spin–orbit coupling": 0.31}, "below_the_conduction_band_eV": {"HSE06": 1.13, "screened hybrid": 1.58, "r²SCAN+rVV10": 0.77, "rev-vdW-DF2": 0.39, "r²SCAN+rVV10 with spin–orbit coupling": 0.76}, "notes_on_the_results": {"caution": ["In r²SCAN+rVV10, rev-vdW-DF2 and r²SCAN+rVV10 with spin–orbit coupling a carrier spreads over the cell, unlike in HSE06. In HSE06 the charge 0 is never the lowest (negative U)."]}}, {"transition": "(+1/-1)", "from_the_vacuum_eV": {"HSE06": -5.88, "screened hybrid": -6.01, "r²SCAN+rVV10": -5.98, "rev-vdW-DF2": -5.87, "r²SCAN+rVV10 with spin–orbit coupling": -5.97}, "above_the_valence_band_eV": {"HSE06": 0.7, "screened hybrid": 1.04, "r²SCAN+rVV10": 0.36, "rev-vdW-DF2": 0.3, "r²SCAN+rVV10 with spin–orbit coupling": 0.32}, "below_the_conduction_band_eV": {"HSE06": 0.82, "screened hybrid": 1.32, "r²SCAN+rVV10": 0.75, "rev-vdW-DF2": 0.41, "r²SCAN+rVV10 with spin–orbit coupling": 0.75}}], "agreement_of_the_methods": "HSE06, r²SCAN+rVV10 and rev-vdW-DF2 agree on the sign of the formation energy from the elements, and span 0.24 eV, or 67% of the largest. HSE06, screened hybrid, r²SCAN+rVV10 and rev-vdW-DF2 agree on its charge at mid-gap, though a level lies close to there. From the vacuum, the 4 functionals' (+2/+1) levels span 0.19 eV, or 12% of HSE06's gap. From the vacuum, the 4 functionals' (+1/0) levels span 0.39 eV, or 26% of HSE06's gap. From the vacuum, the 4 functionals' (0/-1) levels span 0.41 eV, or 27% of HSE06's gap. From the vacuum, the 4 functionals' (+1/-1) levels span 0.14 eV, or 9% of HSE06's gap.", "states": [{"charge": 2, "method": "HSE06", "net_spin_μB": 1, "structure": "One Se lies 1.75 Å along the normal and 0.22 Å sideways from a site of Sn, with 2 Se at 2.35 and 2.78 Å and 1 Al at 2.41 Å. From it, that site's other neighbours are 3 Se at 3.93, 3.96 and 4.04 Å. One Al lies 0.66 Å along the normal from a site of Sn, with 4 Se at 2.37, 2.39 (×2) and 2.41 Å. A site of Se is empty, and around it Sn–Sn is 4.30 Å, against 3.82 Å in the perfect sheet. Those two sites are 2.71 Å apart.", "largest_moments_μB": ["Se 0.42", "Se 0.26", "Se 0.06"], "Bader_charges_e": ["Se -0.46", "Al +2.21"], "one_electron_levels_in_the_gap_eV": {"HSE06": ["0.33: up, filled, 90% on Se, 9% on Sn", "1.27: down, empty, 76% on Se, 23% on Sn"], "r²SCAN+rVV10 with spin–orbit coupling": ["0.31: filled", "0.79: empty"]}, "charge_correction_eV": 2.21, "nearest_atoms": ["Se 0.13 0.71 -1.76", "Al -0.04 0.74 0.65", "Se 2.14 1.93 -1.80", "Se -0.09 2.96 1.49", "Se -2.00 -0.32 1.51", "Se 1.86 -0.33 1.61", "Se -2.34 2.00 -1.81", "Sn -2.23 -2.67 0.25", "Sn 2.07 -2.67 0.30", "Se -1.98 -4.67 -1.47", "Se 1.83 -4.66 -1.45", "Se -3.84 -1.50 -1.51", "Se 3.68 -1.50 -1.44", "Se -0.09 -3.55 1.57", "Sn -2.04 4.08 -0.10", "Sn 1.84 4.11 -0.03", "Sn -3.98 0.79 -0.07", "Sn 3.84 0.75 0.05"]}, {"charge": 1, "method": "HSE06", "net_spin_μB": 0, "structure": "One Al lies 0.07 Å along the normal and 0.07 Å sideways from a site of Sn, with 6 Se at 2.52 (×2), 2.57 and 2.61 (×3) Å. Of the host's atoms, these have drawn together: Se–Se from 3.82 to 2.37 Å. Of the host's atoms, these have drawn apart: Se–Sn from 2.70 to 3.77 Å and Se–Sn from 2.70 to 3.78 Å.", "Bader_charges_e": ["Al +2.23"], "one_electron_levels_in_the_gap_eV": {"HSE06": [], "r²SCAN+rVV10 with spin–orbit coupling": []}, "charge_correction_eV": 0.54, "nearest_atoms": ["Al 0.00 0.00 0.12", "Se 1.72 0.38 -1.81", "Se 0.53 -1.68 -1.81", "Se 0.10 2.06 1.58", "Se -1.73 -1.11 1.59", "Se -1.79 1.03 -1.41", "Se 1.93 -1.11 1.48", "Sn -3.73 -0.01 0.09", "Sn -1.85 3.24 0.08", "Sn 3.87 -0.16 -0.09", "Sn 2.08 -3.27 -0.09", "Sn -2.05 -3.41 0.34", "Sn 1.93 3.48 0.32"], "next_states_found": [{"higher_by_eV": {"HSE06": 0.1}, "net_spin_μB": 0, "structure": "One Se lies 0.58 Å beyond the sheet's outer plane of atoms, bridging two atoms, with 1 Se at 2.32 Å and 1 Al at 2.43 Å. One Al lies 0.25 Å sideways from a site of Sn, with 5 Se at 2.43 (×2), 2.45, 2.60 and 2.67 Å. From it, that site's other neighbours are 1 Se at 3.39 Å. A site of Se is empty, and around it Sn–Sn is 4.30 Å, against 3.82 Å in the perfect sheet. Those two sites are 2.70 Å apart. The sheet bends by 0.2 Å across the cell."}]}, {"charge": 0, "method": "HSE06", "net_spin_μB": 1, "structure": "One Al lies 0.12 Å along the normal and 0.05 Å sideways from a site of Sn, with 6 Se at 2.56 (×2), 2.59 (×2) and 2.65 (×2) Å.", "largest_moments_μB": ["Se 0.22", "Se 0.22"], "Bader_charges_e": ["Al +2.21"], "one_electron_levels_in_the_gap_eV": {"HSE06": ["0.34: down, empty, 90% on Se, 8% on Sn"], "r²SCAN+rVV10 with spin–orbit coupling": []}, "nearest_atoms": ["Al 0.00 0.00 0.19", "Se 0.08 -2.05 -1.48", "Se 1.82 0.96 -1.48", "Se -1.77 1.02 -1.41", "Se 0.04 2.11 1.64", "Se -1.81 -1.09 1.64", "Se 1.89 -1.09 1.59", "Sn -1.86 3.23 0.09", "Sn -3.73 -0.01 0.09", "Sn 1.89 3.24 0.11", "Sn -1.86 -3.26 0.11", "Sn 3.80 -0.05 0.03", "Sn 1.94 -3.27 0.03"], "next_states_found": [{"higher_by_eV": {"HSE06": 0.18}, "net_spin_μB": 1, "structure": "One Al lies 0.08 Å along the normal and 0.07 Å sideways from a site of Sn, with 6 Se at 2.52 (×2), 2.57 and 2.60 (×3) Å. Of the host's atoms, these have drawn together: Se–Se from 3.82 to 2.38 Å. Of the host's atoms, these have drawn apart: Se–Sn from 2.70 to 3.76 Å and Se–Sn from 2.70 to 3.77 Å."}]}, {"charge": -1, "method": "HSE06", "net_spin_μB": 0, "structure": "One Al lies on a site of Sn, with 6 Se at 2.61 Å.", "Bader_charges_e": ["Al +2.21"], "one_electron_levels_in_the_gap_eV": {"HSE06": [], "r²SCAN+rVV10 with spin–orbit coupling": []}, "charge_correction_eV": 0.57, "nearest_atoms": ["Al 0.00 0.00 -0.01", "Se 0.00 2.12 1.52", "Se 0.00 -2.11 -1.53", "Se 1.83 1.06 -1.53", "Se -1.83 -1.05 1.52", "Se 1.83 -1.05 1.53", "Se -1.83 1.06 -1.53", "Sn 1.87 -3.24 0.00", "Sn -1.87 3.25 -0.01", "Sn 3.74 0.00 0.00", "Sn -1.88 -3.24 0.00", "Sn -3.75 0.00 -0.01", "Sn 1.87 3.25 -0.01"]}], "lowest_neutral_shapes_of_the_search": [{"method": "r²SCAN+rVV10, roughly, in the small cell", "above_the_lowest_eV": 0.0, "net_spin_μB": 1, "structure": "One Al lies on a site of Sn, with 6 Se at 2.59 (×4) and 2.62 (×2) Å."}, {"method": "r²SCAN+rVV10, roughly, in the small cell", "above_the_lowest_eV": 0.1, "net_spin_μB": 1, "structure": "One Al lies 0.23 Å along the normal and 0.22 Å sideways from a site of Sn, with 5 Se at 2.47 and 2.56 (×4) Å. From it, that site's other neighbours are 1 Se at 3.23 Å."}, {"method": "r²SCAN+rVV10, roughly, in the small cell", "above_the_lowest_eV": 0.15, "net_spin_μB": 1, "structure": "One Al lies 0.22 Å sideways from a site of Sn, with 6 Se at 2.51 (×2) and 2.62 (×4) Å. Around a taken site of Sn, Se–Se has closed from 3.85 to 3.31 Å."}], "run_times": ["r²SCAN+rVV10 single point in our DFT code (36 atoms): 18 s on 4 vCPUs (AMD EPYC).", "r²SCAN+rVV10 rough relaxations of the search, up to eight in turn, in our DFT code, 16 runs (36 atoms): 47 to 1,141 s each on 4 vCPUs (AMD EPYC, Intel Xeon).", "relaxations with a learned potential, and not DFT (36 atoms): 11 s on one shared H100.", "relaxations with the learned potential PET-MAD, and not DFT (36 atoms): 91 s on 16 vCPUs (AMD EPYC).", "r²SCAN+rVV10 single point in our DFT code, 6 runs (108 atoms): 45 to 226 s each on 16 vCPUs (AMD EPYC, Intel Xeon).", "r²SCAN+rVV10 relaxation in our DFT code, 10 runs (108 atoms): 111 to 568 s each on 16 vCPUs (AMD EPYC, Intel Xeon).", "HSE06 single point in our DFT code (108 atoms): 14 s on one H200.", "HSE06 relaxation in our DFT code, 4 runs (108 atoms): 383 to 1,846 s each on 16 vCPUs (AMD EPYC, Intel Xeon).", "HSE06 relaxation in our DFT code, 7 runs (108 atoms): 12 to 48 s each on one H200.", "HSE06 search for a lower electronic state in our DFT code (108 atoms): 550 s on 32 vCPUs (AMD EPYC).", "r²SCAN+rVV10 search for a lower electronic state in our DFT code, 4 runs (108 atoms): 220 to 774 s each on 16 vCPUs (Intel Xeon).", "screened hybrid single point in our DFT code (108 atoms): 36 s on one H200.", "screened hybrid single point with a search for a lower electronic state in our DFT code (108 atoms): 107 s on one H100.", "rev-vdW-DF2 single point in our DFT code (108 atoms): 47 s on 16 vCPUs (AMD EPYC).", "rev-vdW-DF2 relaxation with a search for a lower electronic state in our DFT code, 4 runs (108 atoms): 93 to 818 s each on 16 vCPUs (Intel Xeon).", "r²SCAN+rVV10 spin–orbit single point in our DFT code (108 atoms): 14 s on one H200.", "r²SCAN+rVV10 spin–orbit single point with a search for a lower electronic state in our DFT code (108 atoms): 45 s on one H100.", "HSE06 search for a lower electronic state in our DFT code, 3 runs (108 atoms): 33 to 37 s each on one H200.", "HSE06 search for a lower electronic state in our DFT code, in which at least one calculation stopped for want of memory (108 atoms): 1,322 s on 16 vCPUs (AMD EPYC).", "HSE06 search for a lower electronic state in our DFT code (108 atoms): 1,323 s on 60 vCPUs (Intel Xeon).", "screened hybrid single point with a search for a lower electronic state in our DFT code, 3 runs (108 atoms): 46 to 114 s each on one H200.", "r²SCAN+rVV10 spin–orbit single point with a search for a lower electronic state in our DFT code, 3 runs (108 atoms): 12 to 33 s each on one H200."]}